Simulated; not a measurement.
{"step": "Al(Me-amd)I* → AlI* + Me-amd*", "abbreviations": {"Me-amd": "N,N'-dimethylacetamidinate, C4H9N2"}, "face": "RhAl(110)", "about": "Part of a network of reactions for the thermal atomic layer deposition of RhAl on itself. The slab was cut from the crystal at rev-vdW-DF2's lattice (a = 2.990 Å), and is 6.4 Å thick, with its lowest 50% of atoms held and Al and Rh outermost. In rev-vdW-DF2 it had the lowest surface energy of 8 endings of 5 low-index faces that aren't polar, each in its smallest cell, at chemical potentials midway between those of the film's equilibria with its two neighbouring solids. In rev-vdW-DF2's tests of this slab with Cl, CO and an adatom, a finer k-mesh than the energies' moved an energy of adsorption by up to 0.04 eV (2.3%), a wider cell (where the site was the same) by 0.009 eV (0.5%), and more held layers by 0.06 eV (3.7%), where the percentages are of those energies' mean size.", "method": "Plane-wave PAW DFT in our DFT code. rev-vdW-DF2 made the structures and vibrations, from starts that learned potentials proposed, and r²SCAN+rVV10, optB88-vdW and RPBE are single points on those structures. optB88-vdW is close kin to rev-vdW-DF2, so their agreement shows little, and RPBE has no dispersion, so it binds large fragments too weakly. A star marks what is adsorbed. Each fragment is alone in its cell on a clean face, where a film that grows is crowded and rough. Energies are electronic, with no zero-point energy unless they say so. The slab is Al32Rh32, with its lowest 32 atoms held, in a cell of 1.01 nm² by 25 Å, with a dipole correction. Its k-mesh is 2×2 shifted for structures and 3×3 for energies, which are extrapolated from a Gaussian smearing of 0.2 eV. Each energy had a search for lower electronic states. rev-vdW-DF2's also tested for a magnet, and the other methods have spin only where it found one. Wavenumbers are with the slab held still, so by the reduced mass the stretch of a bond to one of its atoms is too low, by up to about half where that atom is much the lighter. Reactants and products are each at their lowest found, and apart, from runs that aren't among those timed here. Atoms count as bonded within 1.22 times the sum of their covalent radii plus 0.1 Å, and hollows of different stacking aren't told apart.", "search": "The learned potential PET-MAD began 32 scans, and refined the lowest, which it also tried at 24 other places. Another learned potential climbed from 32 copies of the lowest tops. DFT tried 2 of the lowest paths, and a lower one may exist. Moves between sites and conformers are taken to be faster than the step. One calculator jumped between all these structures, which is the likely cause of any warning on its trajectory's energy.", "known_errors": ["Against 15 barriers of small molecules on Ru, Rh, Ir and NiAl, derived from measurements (three are those of functionals that match molecular beams, one of them RPBE), the mean absolute error was 0.41 eV (46% of the mean size) in rev-vdW-DF2, 0.50 (55%) in r²SCAN+rVV10, 0.35 (39%) in optB88-vdW and 0.16 (18%) in RPBE. On average rev-vdW-DF2 put the 7 from the gas 0.56 eV (77%) too low, the 5 splittings on the surface 0.29 eV (31%) too low and the 3 recombinations 0.28 eV (22%) too high. In rev-vdW-DF2, 29 differences between them of over 0.2 eV (0.87 on average) were 58% off, and 86% had the right sign. So rev-vdW-DF2 missed our pass mark (0.2 eV and 25%, with differences under 50% off and 85% right in sign). RPBE met it. Trends between faces are barely tested. No measured case had a halogen, a precursor or a large ligand, or was on Mo or a silicide.", "In all 26 whole reactions that were checked against tabulated enthalpies (of metal halides, carbonyls and RuO₄), all four methods put the way from the gaseous precursor to the film too far uphill, by a mean 1.6 to 1.9 eV a molecule (47% to 57% of the mean size). Their spread doesn't show this error, and how it's shared among the steps is unknown.", "A random 162 steps were searched again on PET-MAD alone, about three times as hard and from another seed. In rev-vdW-DF2 its top was over 0.1 eV lower (about 14% of a typical barrier) in 24, and that much higher in 11. Only 10 of the lower ones were converged saddles that lead to the products, and those were at most 0.5 eV lower.", "As a test of the program alone, VASP made r²SCAN+rVV10 single points on the same structures for 1099 steps of smaller fragments without spin. Its barriers differed from our DFT code's by a mean 0.004 eV (0.6% of their mean size), and by at most 0.03."], "outcome": "The top is a saddle that was converged on DFT's forces, with a negative curvature along its mode. DFT relaxations from its two sides gave the structures before and after it. Those could stop at 0.05 eV/Å, so either may be a shelf and no true minimum. It's the highest point of a path of several stages, not all of which DFT followed.", "top_above_the_reactants_eV": {"rev-vdW-DF2": 0.65, "r²SCAN+rVV10": 0.7, "optB88-vdW": 0.6, "RPBE": 1.09, "range": "0.49 eV, 64% of their mean size (0.10 eV without RPBE)"}, "reaction_energy_eV": {"rev-vdW-DF2": 0.56, "r²SCAN+rVV10": 0.57, "optB88-vdW": 0.58, "RPBE": 0.82, "range": "0.26 eV, 41% of their mean size (0.02 eV without RPBE)", "signs": "agree"}, "rates": {"about": "By transition-state theory, at kT/h over the highest in free energy of the top and the two sides, with no tunnelling, diffusion or count of equivalent paths. Where two fragments meet, a constant is per site, and is to be multiplied by both coverages. The adsorbate's atoms vibrate harmonically on a rigid slab, with imaginary modes and those under 50 cm⁻¹ raised to that, which understates the entropy of what is loosely bound.", "°C": [200, 300, 400], "forward": {"rev-vdW-DF2_zero_point_change_to_the_top_eV": 0.01, "rev-vdW-DF2_prefactor_over_the_top_at_300_°C_per_s": "2.1e+10", "log10_rate_constant_per_s": {"rev-vdW-DF2": [3.3, 4.5, 5.3], "r²SCAN+rVV10": [2.8, 4.1, 5.0], "optB88-vdW": [3.8, 4.9, 5.7], "RPBE": [-1.4, 0.6, 2.0], "range": [5.2, 4.3, 3.7], "range_without_RPBE": [1.0, 0.8, 0.7]}}, "backward": {"rev-vdW-DF2_zero_point_change_to_the_top_eV": 0.0, "rev-vdW-DF2_prefactor_over_the_top_at_300_°C_per_s": "1.1e+12", "log10_rate_constant_per_s": {"rev-vdW-DF2": [11.0, 11.2, 11.3], "r²SCAN+rVV10": [10.7, 10.9, 11.1], "optB88-vdW": [11.8, 11.8, 11.9], "RPBE": [9.1, 9.6, 10.0], "range": [2.7, 2.2, 1.9], "range_without_RPBE": [1.1, 0.9, 0.8]}}}, "in_rev-vdW-DF2": {"apart": {"Al(Me-amd)I*": "Al to 2 Al and 1 Rh; I to 1 Rh", "AlI*": "Al to 2 Al and 2 Rh", "Me-amd*": "N to 1 Al; N to 1 Rh"}, "along_the_path": {"before": {"eV_against_the_top_on_the_structures_mesh": -0.25, "parting_Al1–N12_Å": 2.04, "bonded": "Al to 2 Al and 2 Rh; N to 1 Al (×2)"}, "top": {"eV_against_the_top_on_the_structures_mesh": 0.0, "parting_Al1–N12_Å": 2.84, "bonded": "Al to 2 Al and 2 Rh; N to 1 Al (×2)"}, "after": {"eV_against_the_top_on_the_structures_mesh": -0.11, "parting_Al1–N12_Å": 3.45, "bonded": "Al to 2 Al and 2 Rh; N to 1 Al; N to 1 Al and 1 Rh"}}, "at_the_top": {"bonds_to_the_slab_Å": {"Al1–Rh(s)": [2.43, 2.43], "Al1–Al(s)": [2.79, 2.86], "N6–Al(s)": [1.96], "N12–Al(s)": [2.04]}, "own_bonds_Å": {"C2–N6": 1.47, "N6–C7": 1.33, "C7–C8": 1.5, "C7–N12": 1.36, "N12–C13": 1.47, "Al1–I17": 2.53}, "bader_charge_e": 0.0, "bader_charges_e": {"Al1": 1.61, "C2": 0.31, "N6": -1.35, "C7": 0.99, "C8": 0.01, "N12": -1.32, "C13": 0.3, "I17": -0.72}, "work_function_eV": {"clean": 5.05, "with_it": 4.25}, "d_band_centre_of_the_bonded_atoms_when_clean_eV": -1.61, "largest_move_of_a_slab_atom_Å": 0.25, "wavenumbers_cm-1": "65i 22 32 65 92 97 101 123 149 175 199 213 221 240 260 299 361 425 429 517 553 610 811 946 1001 1019 1075 1087 1098 1126 1135 1328 1356 1373 1398 1411 1416 1430 1435 1447 1458 1501 2882 2903 2942 2956 2959 2978 2994 3009 3081", "structure_Å": "Al1 0.00 0.00 1.80; C2 3.82 2.03 3.02; H3 4.88 1.99 3.30; H4 3.19 2.11 3.92; H5 3.66 2.95 2.43; N6 3.42 0.89 2.18; C7 3.15 -0.28 2.77; C8 3.55 -0.53 4.20; H9 2.66 -0.64 4.84; H10 4.18 0.27 4.59; H11 4.12 -1.47 4.26; N12 2.53 -1.26 2.07; C13 2.38 -2.55 2.77; H14 1.86 -3.26 2.10; H15 3.35 -3.00 3.02; H16 1.78 -2.45 3.69; I17 -0.31 0.31 4.30; Al(s) -1.79 1.22 -0.06; Al(s) 1.84 -1.27 0.14; Rh(s) 0.81 1.17 -0.16; Rh(s) -0.82 -1.25 -0.11; Al(s) 3.40 1.19 0.24"}}, "doubts": ["Some of these results are doubtful; see the notes after them."], "notes_on_the_results": {"doubts": ["Al(Me-amd)I* has a pose 0.26 eV lower in rev-vdW-DF2 that counts as broken, though its Al–I distance is only 3.49 Å, so its energy depends on where a bond is taken to end."]}, "run_times": ["a search for a fragment's poses with the learned potential PET-MAD (81 atoms): 584 s on 16 vCPUs (AMD EPYC).", "a search for a step's saddles with the learned potential PET-MAD (81 atoms): 2,486 s on 16 vCPUs (Intel Xeon).", "rev-vdW-DF2 search for a saddle and its ends in our DFT code, with the learned potential PET-MAD choosing the steps, 2 runs (81 atoms): 325 to 4,562 s each on 16 vCPUs (AMD EPYC, Intel Xeon).", "rev-vdW-DF2 relaxation of a slab in our DFT code (64 atoms): 21 s on 16 vCPUs (AMD EPYC).", "rev-vdW-DF2 single point on a slab in our DFT code, with a search for lower electronic states, 3 runs (64 to 81 atoms): 12 to 249 s each on 16 vCPUs (AMD EPYC, Intel Xeon).", "r²SCAN+rVV10 single point on a slab in our DFT code, with a search for lower electronic states, 2 runs (64 to 81 atoms): 72 to 115 s each on 16 vCPUs (AMD EPYC).", "optB88-vdW single point on a slab in our DFT code, with a search for lower electronic states, 2 runs (64 to 81 atoms): 21 to 69 s each on 16 vCPUs (AMD EPYC).", "RPBE single point on a slab in our DFT code, with a search for lower electronic states, 2 runs (64 to 81 atoms): 18 to 40 s each on 16 vCPUs (AMD EPYC, Intel Xeon).", "searches for saddles and their ends with a learned potential, and not DFT (81 atoms): 8 s on one shared H100.", "rev-vdW-DF2 force constants of an adsorbate by finite differences in our DFT code, 3 runs (81 atoms): 337 to 618 s each on 16 vCPUs (AMD EPYC, Intel Xeon)."]}